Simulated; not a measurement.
{"formula": "ZrSe5", "space_group": "Cmcm", "property": "lattice thermal conductivity", "of": {"temperature_K": 300}, "method": {"name": "harmonic phonons by finite displacements in r²SCAN+rVV10", "program": "Our DFT code for the forces and phonopy 4.13 for the interpolation, with our own scripts for the force constants and sums", "known_error": "In our tests of r²SCAN, 11 of 136 crystals with a measured structure had an imaginary mode, and in 7 crystals whose lowest mode was at 20i to 73i cm⁻¹, VASP's lay within 9 cm⁻¹ of it."}, "notes": ["The electrons are smeared by 0.15 eV, which weakens any anomaly that comes from the Fermi surface.", "In a metal an imaginary mode can depend on the functional: in our test on a compound without moments, one of about 70i cm⁻¹ in r²SCAN was a real 75 in PBEsol.", "The k-points can move a metal's low modes far: in our tests a denser mesh raised one by half in one metal, and made a large imaginary one real in another.", "Wavevectors q are in the reciprocal axes of the conventional cell. After ≡ comes the shortest equivalent one."], "caution": "The crystal's structure or ground state is in some doubt; see the notes after the results.", "structure": {"cell": {"a": 3.705, "b": 13.807, "c": 12.355}, "sites": [["Zr", "4c", 0, 0.1762, 0.25], ["Se", "4c", 0, 0.8222, 0.25], ["Se", "8f", 0, 0.2825, 0.0601], ["Se", "8f", 0, 0.441, 0.6541]], "relaxed_in": "r²SCAN+rVV10", "starting_structure": "a calculated one, made by putting other elements into a structure from the Materials Project or the Crystallography Open Database and relaxing it with the learned potential PET-OMat"}, "values": {"conductivity_W_per_m_K": null}, "ground_state": {"method": "r²SCAN+rVV10", "program": "our DFT code", "energy_above_hull_meV_per_atom": 37, "magnetic_order": "none"}, "notes_on_the_results": {"notes": ["No conductivity was calculated, since the Boltzmann equation needs every phonon to be real.", "There are imaginary modes at 1 of the 6 wavevectors that were calculated. The lowest calculated mode is 14i cm⁻¹ at the zone-boundary point q = (1, 0, 0) ≡ (0, 1, 0). It has 90% of its kinetic energy on Se, and moves the atoms mostly along c. Se moves furthest. So the crystal, as calculated, would probably distort at 0 K, unless zero-point motion prevents it. Heat can make such a structure stable, which harmonic phonons can't show. The interpolation between the waves goes down to 33i cm⁻¹, which may be its own error.", "The remaining notes are on the crystal's structure and ground state.", "The ground state's bands, in r²SCAN+rVV10, touch or overlap only slightly, and that functional can close a real gap."]}, "run_times": {"this_property": ["Our DFT code, r²SCAN+rVV10 single point, 63 runs: from 16 s (12 atoms, 192 k-points) to 3.2 min (24 atoms, 256 k-points) on 16 vCPUs (AMD EPYC), summing to 1.7 h.", "phonopy, phonon spectrum and thermal properties from given force constants (12 atoms): 1 s on 4 vCPUs (Intel Xeon).", "phonopy, phonon density of states from given force constants (12 atoms): 1 s on 4 vCPUs (Intel Xeon).", "Together these used 27 vCPU-hours."]}}